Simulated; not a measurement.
{"formula": "CaZnOS", "space_group": "P6_3mc", "property": "the band gap in LAK, TASK, mTASK or HLE17, semilocal stand-ins for a hybrid", "method": {"name": "a meta-GGA made for gaps, starting from the crystal as relaxed in r²SCAN", "program": "VASP 6.6.1", "settings": {"functional": "mTASK"}, "run_in": "mTASK", "in_general": "Each meta-GGA is self-consistent on the ground state's structure and magnetic order, without spin–orbit coupling. Against measured gaps, our mean signed errors for s–p semiconductors and for insulators over 4.5 eV were: TASK +0.1 and −0.5 eV, mTASK +0.4 and +0.5, LAK −0.2 and −2.4, HLE17 −0.3 and −1.7, and r²SCAN −0.6 and −2.5. All were low for oxides with empty d shells, and TASK averaged −0.7 in oxides and fluorides. VASP gives the levels, and our own scripts find the band edges. Any check in GPAW calls Libxc through a wrapper of our own for LAK and HLE17, and makes some of its PAW files afresh."}, "values": {"band_gap_in_mTASK_in_eV": 4.9, "excess_of_the_least_direct_gap_over_the_band_gap_in_mTASK_in_eV": 0}, "structure": {"cell": {"a": 3.75, "c": 11.333}, "sites": [["Ca", "2b", "1/3", "2/3", 0], ["Zn", "2a", 0, 0, 0.229], ["O", "2a", 0, 0, 0.0616], ["S", "2b", "1/3", "2/3", 0.3107]], "relaxed_in": "r²SCAN", "starting_structure": "a calculated one from the Materials Project"}, "notes_on_the_results": {"notes": ["Band gap in mTASK, by VASP, on the structure that r²SCAN gave: 4.90 eV, direct, at Γ.", "Band gap in r²SCAN itself, by our DFT code in the ground state: 3.39 eV, direct, at Γ."]}, "run_times": {"this_calculation": ["VASP, mTASK ground state and band-edge search (8 atoms, 72 k-points): 91 s on 16 vCPUs (AMD EPYC)."]}}